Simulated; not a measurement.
{"property": "XPS core-level shifts at a defect", "host": "bixbyite Y₂O₃", "formula": "Y2O3", "space_group": "Ia-3", "defect": "F on a site of O next to F on a site of O", "symbol": "F_O–F_O(0)", "charge": 0, "series": ["Core-level shifts of F in bixbyite Y₂O₃", "Core-level shifts of the host's atoms around a guest on a site of O next to F on a site of O in bixbyite Y₂O₃"], "method": "Every value is calculated by DFT, and not measured, in the plane-wave PAW program VASP 6.6.1. The cell has 160 sites, on a lattice from r²SCAN in our DFT code, with one mean-value k-point, a cutoff of 410 eV and the PAW files F, O and Y_sv. The start is the lowest state of this charge in an earlier search of many sites, shapes and spins, in r²SCAN and HSE06. Its relaxation is in the meta-GGA r²SCAN, as a closed shell. That state's bonds, charges and core levels are used to choose at most three atoms, within 5.5 Å of the defect. On that structure, r²SCAN, the screened hybrid HSE06 and the GGA PBEsol give each one's binding energy as the difference of two total energies (ΔSCF), without and with a whole core hole. Its electron leaves the cell, the valence electrons relax, and the atoms and the other core electrons are held. The hole has no spin, and there is no spin–orbit coupling. Such an energy holds a constant of the PAW file, so only its shift is given, from a reference in the same supercell. Our own code aligns each cell with the perfect one by its far atoms' core levels, and takes out the potential of a charged defect's images, as Kumagai and Oba's point charges (Phys. Rev. B 89, 195205) in the crystal's calculated static permittivity. Bader charges are from critic2, with the smooth valence density summed in the whole density's basins, so they can differ from all-electron ones. The warm-ups start from neutral atoms' density, which in a charged cell draws a harmless warning from VASP's mixer (BRMIX).", "definitions": "A positive shift is to a higher binding energy. It's that between two peaks of one sample, with one Fermi level, in the limit of few defects. A defect that moves the Fermi level also moves all the peaks together, which isn't counted. A charged defect's own potential is counted, with no screening by free carriers or by a nearby defect of the other sign. The initial-state part is from the Kohn–Sham core level in the ground state, and the screening part is the rest, which is negative where the electrons screen the hole better than at the reference. The final state is the one that an SCF with a closed shell reached, and there are no satellites, widths or intensities. Few atoms lie beside a dilute defect, so a shift doesn't show that its peak could be seen. A small v is a vacancy.", "lab_check": "This method missed its lab check, whose mark was a mean miss of 25%. On 36 shifts of a host's atom with one or two known bonds changed, r²SCAN's mean miss was 0.63 eV, or 56% of the measured shifts' mean size (59% in HSE06 and 52% in PBEsol). Of the 34 that were measured at 0.3 eV or more, it gave 33 the right sign and 1 almost no shift, but it gave the smaller shift of Si–H in silicon the wrong sign. All are lines of O, C, Si, Ge or As, so no metal's line was checked, and none was measured at a lone defect in a bulk crystal. They are of the same bond at a surface, at an interface or in a film, where its strain, screening and charge differ. Our shift was too large in 13 of the 14 where our defect was charged (mostly O–H), and too small in 15 of the 22 where it was neutral. On 6 shifts between two forms of a guest, mostly in heavily doped or implanted samples, r²SCAN's mean miss was 2.55 eV (89%), with every sign right. Most of that miss is from two shifts in SiO₂ between forms of opposite charge, which it made about 2.5 times too large.", "known_error": "In our tests in r²SCAN, a cell about twice as large moved 35 shifts at 16 charged defects by a mean 0.02 eV (1.5% of their mean size) and at most 0.08, and 12 shifts at 6 neutral ones by a mean 0.04 eV (6%) and at most 0.15, at a deep defect in silicon. A cutoff of 600 eV with harder PAW files for the light elements moved 20 shifts by a mean 0.01 eV (0.7%). Like atoms' core levels in the perfect cells differ by up to 0.04 eV, and mostly by under 0.01, so a shift of under 0.1 eV means little. Searching 61 defects again, with three times the random moves, found a lower state at 7 of their 183 stable charges (4%).", "lines": [{"line": "F 1s", "atom": "F1", "which": "the defect's own F", "neighbours_in_r²SCAN": "4 Y at 2.32 to 2.46 Å, 1 F at 2.48 Å and 4 O at 2.58 to 2.71 Å", "Bader_charge_in_r²SCAN_e": -0.86, "against": "the line of F_O(+1) in the same crystal", "shift_eV": {"r²SCAN": -1.57, "HSE06": -1.64, "PBEsol": -1.41}, "agreement_between_methods": "The three methods agree on the sign. They span 0.23 eV, or 15% of their mean size.", "parts_in_r²SCAN_eV": {"initial_state": -1.39, "screening": -0.18}, "alignment_and_images_included_in_r²SCAN_eV": -0.22, "reference_sites_in_r²SCAN": [{"neighbours": "4 Y at 2.35 to 2.48 Å and 5 O at 2.87 to 3.02 Å", "Bader_charge_e": -0.86}]}, {"line": "F 1s", "atom": "F2", "which": "the defect's own F", "neighbours_in_r²SCAN": "4 Y at 2.28 to 2.56 Å, 1 F at 2.48 Å and 3 O at 2.77 to 2.88 Å", "Bader_charge_in_r²SCAN_e": -0.85, "against": "the line of F_O(+1) in the same crystal", "shift_eV": {"r²SCAN": -0.53, "HSE06": -0.56, "PBEsol": -0.49}, "agreement_between_methods": "The three methods agree on the sign. They span 0.07 eV, or 13% of their mean size.", "parts_in_r²SCAN_eV": {"initial_state": -0.54, "screening": 0.01}, "alignment_and_images_included_in_r²SCAN_eV": -0.22, "reference_sites_in_r²SCAN": [{"neighbours": "4 Y at 2.35 to 2.48 Å and 5 O at 2.87 to 3.02 Å", "Bader_charge_e": -0.86}]}, {"line": "Y 3d", "atom": "Y3", "which": "the Y whose bonds the defect changes most, or one of several such, which is on or near a site of its own, 2.2 Å from the nearest part of the defect", "neighbours_in_r²SCAN": "4 O at 2.21 to 2.32 Å and 2 F at 2.32 to 2.56 Å", "Bader_charge_in_r²SCAN_e": 2.0, "against": "the line of Y on the same kind of site in the perfect crystal", "shift_eV": {"r²SCAN": 0.0, "HSE06": -0.04, "PBEsol": 0.09}, "shift_from_the_mean_line_of_all_its_sites_eV": {"r²SCAN": -0.03, "HSE06": -0.07, "PBEsol": 0.06}, "agreement_between_methods": "The three methods agree that it's within 0.1 eV of zero. They span 0.13 eV.", "parts_in_r²SCAN_eV": {"initial_state": 0.38, "screening": -0.38}, "alignment_and_images_included_in_r²SCAN_eV": 0.02, "reference_sites_in_r²SCAN": [{"share": 0.25, "neighbours": "6 O at 2.28 Å", "Bader_charge_e": 2.21, "shift_from_the_mean_eV": 0.08}, {"is_this_atom's": true, "share": 0.75, "neighbours": "6 O at 2.25 to 2.33 Å", "Bader_charge_e": 2.2, "shift_from_the_mean_eV": -0.03}]}], "structure_in_r²SCAN": {"shape": "One F lies between the sites, with 4 Y at 2.32 to 2.46 Å, 1 F at 2.48 Å and 4 O at 2.58 to 2.71 Å. One F lies on a 4-fold site of O, with 4 Y at 2.28 to 2.56 Å, 1 F at 2.48 Å and 3 O at 2.77 to 2.88 Å. A 4-fold site of O is empty, 2.40 Å from the F and 3.64 Å from the F. Those two atoms are 2.48 Å apart.", "largest_force_eV_per_Å": 0.03, "nearest_and_most_shifted_atoms": {"columns": "atom, x, y and z (Å from the defect's middle), Bader charge (e), and initial-state shift (eV; F 1s, O 1s and Y 3d) from its own site in the perfect crystal, or for one of the defect's own atoms from its reference", "rows": ["F1 -0.744 -0.776 0.156 -0.86 -1.39", "F2 1.679 -0.844 -0.372 -0.85 -0.54", "Y3 0.599 0.600 1.451 +2.00 +0.38", "Y4 -2.239 0.458 -1.212 +2.12 +0.18", "Y5 3.099 0.668 -1.316 +2.21 +0.23", "Y6 -2.347 3.268 1.092 +1.41 -0.20", "Y7 0.221 -2.447 -1.266 +2.23 +0.33", "Y8 0.349 2.917 -1.288 +2.04 +0.03", "Y9 3.058 -2.115 1.070 +2.20 +0.23", "Y10 -2.238 -2.011 1.675 +2.23 +0.14", "O11 -0.904 -0.434 2.705 -1.46 -0.21", "O12 -0.779 -0.841 -2.448 -1.45 -0.07", "O13 -1.327 -3.364 0.106 -1.45 -0.15", "O14 -3.449 -0.947 0.107 -1.45 -0.13", "O15 4.362 -0.464 0.217 -1.47 +0.10", "O16 1.593 -3.611 0.229 -1.47 +0.12", "O17 1.902 1.981 0.115 -1.49 +0.19", "O18 4.515 1.975 -2.345 -1.46 +0.21"]}, "references": {"F_O(+1)": "One F lies on a 4-fold site of O, with 4 Y at 2.35 to 2.48 Å and 5 O at 2.87 to 3.02 Å."}, "primitive_cell_Å": ["5.3045 5.3045 5.3045", "5.3045 -5.3045 -5.3045", "-5.3045 5.3045 -5.3045"], "supercell_matrix": [[-1, 1, 0], [0, -1, 1], [1, 2, 1]], "nearest_image_Å": 15}, "run_times": ["r²SCAN relaxation in VASP, with core levels and a triplet's single point, 2 runs (160 atoms): 1,504 to 1,728 s each on 16 vCPUs (AMD EPYC).", "r²SCAN relaxation of the perfect cell in VASP, with core levels and Bader charges (160 atoms): 566 s on 16 vCPUs (AMD EPYC).", "r²SCAN single point in VASP, and its Bader charges in critic2, 3 runs (160 atoms): 420 to 779 s each on 16 vCPUs (AMD EPYC, Intel Xeon).", "r²SCAN single points without a core hole and with each, in VASP, from a semilocal warm-up, 4 runs (160 atoms): 897 to 3,636 s each on 16 vCPUs (AMD EPYC).", "HSE06 single point without a core hole, in VASP, from a semilocal warm-up, 3 runs (160 atoms): 3,131 to 3,844 s each on 16 vCPUs (AMD EPYC).", "HSE06 single point with a core hole, in VASP, from a semilocal warm-up, 7 runs (160 atoms): 2,879 to 4,435 s each on 16 vCPUs (AMD EPYC, Intel Xeon).", "PBEsol single points without a core hole and with each, in VASP, from a semilocal warm-up, 4 runs (160 atoms): 494 to 1,552 s each on 16 vCPUs (AMD EPYC).", "PBEsol single point without a core hole, in VASP, from a semilocal warm-up (160 atoms): 256 s on 16 vCPUs (AMD EPYC)."]}